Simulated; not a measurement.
{"formula": "La7SbS5", "space_group": "Cmcm", "property": "electric field gradients and quadrupole couplings", "method": {"name": "r²SCAN+rVV10", "program": "dft", "known_error": "In our tests on 74 crystals, none a known magnet or with a U, 83 quadrupole couplings lay typically 10% from the measured ones, but small ones can be far off, and in four salts with nearly degenerate d orbitals Fe's Mössbauer splittings were mostly 1.6 to 3 times too large."}, "notes": ["The gradients are for atoms at rest. Vzz is the tensor's principal value of largest size. A coupling is the size of eQVzz/h, for the isotope's tabulated quadrupole moment Q (Stone, IAEA, INDC(NDS)-0833, 2021). A site's number counts its element's sites in the structure's order.", "Spin–orbit coupling is left out, which can move the gradients at and beside Sb. In our tests it moved some heavy elements' by next to nothing, and Bi's in Bi₂Se₃ by over half.", "The gradients are those of the magnetic state, whose order, uneven filling of the orbitals or slight distortion can give a site a gradient or an asymmetry that the structure's symmetry forbids. Where it makes a site's atoms differ, the largest is given. An NQR line leaves out the hyperfine field of that order, which would split it."], "caution": "Some of these results are doubtful; see the notes after them.", "structure": {"cell": {"a": 4.227, "b": 13.694, "c": 24.713}, "sites": [["La", "4c", 0, 0.4753, 0.25], ["La", "8f", 0, 0.0944, 0.6104], ["La", "8f", 0, 0.1772, 0.173], ["La", "8f", 0, 0.3645, 0.536], ["Sb", "4c", 0, 0.8, 0.25], ["S", "4a", 0, 0, 0], ["S", "8f", 0, 0.2729, 0.0699], ["S", "8f", 0, 0.4576, 0.6404]], "relaxed_in": "r²SCAN+rVV10", "starting_structure": "a calculated one from the Alexandria database"}, "values": {"sites": {"La1": {"Vzz_1e21_V_per_m2": -5.65, "asymmetry": 0.98, "isotope": "139La", "quadrupole_coupling_size_MHz": 28.1, "highest_NQR_line_MHz": 5.41}, "La2": {"Vzz_1e21_V_per_m2": 6.92, "asymmetry": 0.15, "isotope": "139La", "quadrupole_coupling_size_MHz": 34.5, "highest_NQR_line_MHz": 7.37}, "La3": {"Vzz_1e21_V_per_m2": 3.88, "asymmetry": 0.04, "isotope": "139La", "quadrupole_coupling_size_MHz": 19.3, "highest_NQR_line_MHz": 4.14}, "La4": {"Vzz_1e21_V_per_m2": -3.62, "asymmetry": 0.44, "isotope": "139La", "quadrupole_coupling_size_MHz": 18.0, "highest_NQR_line_MHz": 3.78}, "Sb": {"Vzz_1e21_V_per_m2": -10.5, "asymmetry": 0.44, "Vzz_axis": "along a", "isotope": "121Sb", "quadrupole_coupling_size_MHz": 137, "highest_NQR_line_MHz": 39.8}, "S1": {"Vzz_1e21_V_per_m2": 1.28, "asymmetry": 0.49, "isotope": "33S", "quadrupole_coupling_size_MHz": 2.16, "highest_NQR_line_MHz": 1.12}, "S2": {"Vzz_1e21_V_per_m2": -0.58, "asymmetry": 0.43, "isotope": "33S", "quadrupole_coupling_size_MHz": 0.976, "highest_NQR_line_MHz": 0.503}, "S3": {"Vzz_1e21_V_per_m2": -0.86, "asymmetry": 0.33, "isotope": "33S", "quadrupole_coupling_size_MHz": 1.44, "highest_NQR_line_MHz": 0.735}}}, "ground_state": {"method": "r²SCAN+rVV10", "program": "dft", "energy_above_hull_meV_per_atom": 36, "magnetic_order": "antiferromagnetic"}, "notes_on_the_results": {"notes": ["By Löwdin's projections, Sb's p orbital along the axis of Vzz holds 1.29 electrons, and the two across it 1.27 each on average. These counts move charge from anions to cations, so they compare only between sites with like neighbours, and to about 0.03 electron. In our tests an imbalance of under 0.2 electron followed the gradient poorly.", "At La1, La2, La3, La4, S1, S2 and S3, a coarser mesh of k-points may change the gradient by up to a quarter, or by 0.04 × 10²¹ V/m² where it is small.", "Where the asymmetry is near 1, Vzz's sign and axis say little.", "The remaining notes are on the crystal's structure and ground state.", "Only some starts reach its moments, and DFT often gives such a metal moments that the real one lacks, so this one's may not be real."]}, "run_times": {"this_property": ["r²SCAN+rVV10 single point with electric field gradients, 2 runs (52 atoms, spin-polarised): 2.2 min (40 k-points) and 3.2 min (84 k-points) on 16 vCPUs (AMD EPYC).", "r²SCAN+rVV10 single point (52 atoms, 80 k-points, spin-polarised): 13 min on 16 vCPUs (Intel Xeon).", "Together these used 5.0 vCPU-hours."]}}